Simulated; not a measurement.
{"formula": "C26H36Br2N4O6", "space_group": "P-1", "property": "band gap", "method": {"name": "HSE06, without phonons or spin–orbit coupling, but for the values that name the coupling", "program": "dft", "known_error": "In our tests on crystals of molecules or rare-gas atoms, HSE06's gap was 2 to 4.6 eV narrower than our G₀W₀'s and 3.8 narrower than one measured band gap, though 0.3 above one edge of absorption."}, "notes": ["Coordinates of k are in the reciprocal axes of the conventional cell."], "values": {"band_gap_eV": 4.06, "gap_type": "indirect", "valence_top_at": "zone-boundary point k = (0.5, −0.5, 0)", "conduction_bottom_at": "zone-boundary point k = (0, 0.5, 0)", "least_direct_gap_eV": 4.13, "least_direct_gap_at": "zone-boundary point k = (0, 0.5, 0)", "band_gap_with_spin_orbit_eV": 4.06}, "structure": {"cell": {"a": 5.118, "b": 11.422, "c": 12.173, "alpha": 70.33, "beta": 82.39, "gamma": 88.24}, "sites": [["C", "2i", 0.0338, 0.3331, 0.4888], ["C", "2i", 0.0486, 0.0496, 0.8236], ["C", "2i", 0.0895, 0.7691, 0.1291], ["C", "2i", 0.112, 0.4641, 0.4793], ["C", "2i", 0.1236, 0.2818, 0.1295], ["C", "2i", 0.137, 0.8912, 0.1185], ["C", "2i", 0.1408, 0.2898, 0.804], ["C", "2i", 0.178, 0.155, 0.1181], ["C", "2i", 0.1941, 0.1384, 0.4443], ["C", "2i", 0.2616, 0.2686, 0.4401], ["C", "2i", 0.3141, 0.226, 0.7482], ["C", "2i", 0.3705, 0.3612, 0.1036], ["C", "2i", 0.4054, 0.0867, 0.3767], ["H", "2i", 0.0161, 0.6727, 0.9324], ["H", "2i", 0.0343, 0.7216, 0.4191], ["H", "2i", 0.0087, 0.1366, 0.4091], ["H", "2i", 0.018, 0.2707, 0.2167], ["H", "2i", 0.1337, 0.6625, 0.56], ["H", "2i", 0.1772, 0.8993, 0.7797], ["H", "2i", 0.1599, 0.0738, 0.5348], ["H", "2i", 0.1882, 0.5156, 0.3873], ["H", "2i", 0.2317, 0.7226, 0.0845], ["H", "2i", 0.2764, 0.4594, 0.5301], ["H", "2i", 0.3127, 0.9398, 0.0664], ["H", "2i", 0.3266, 0.3258, 0.3488], ["H", "2i", 0.3203, 0.4516, 0.1116], ["H", "2i", 0.4315, 0.2645, 0.4873], ["H", "2i", 0.4658, 0.376, 0.0146], ["H", "2i", 0.5009, 0.9498, 0.322], ["H", "2i", 0.4946, 0.2697, 0.6945], ["H", "2i", 0.5104, 0.317, 0.1648], ["O", "2i", 0.3515, 0.9758, 0.3731], ["O", "2i", 0.3818, 0.1313, 0.0654], ["O", "2i", 0.3886, 0.8565, 0.6725], ["N", "2i", 0.0265, 0.9278, 0.829], ["N", "2i", 0.2682, 0.1087, 0.7572], ["Br", "2i", 0.2243, 0.455, 0.7901]], "relaxed_in": "r²SCAN+rVV10", "starting_structure": "a measured one from the Crystallography Open Database"}, "ground_state": {"method": "r²SCAN+rVV10", "program": "dft", "energy_above_hull_meV_per_atom": 165, "band_gap_eV": 3.26, "magnetic_order": "none"}, "notes_on_the_results": {"notes": ["Spin–orbit coupling doesn't change the gap in r²SCAN on this structure, and so is taken not to change HSE06's."]}, "run_times": {"this_property": ["HSE06 single point with band energies (74 atoms, 12 k-points, bands at 4 k-points): 78 s on 32 vCPUs (Intel Xeon).", "r²SCAN single point, 2 runs (74 atoms): 12 s (16 k-points) and 39 s (72 k-points) on 16 vCPUs (Intel Xeon).", "r²SCAN single point with band energies, 2 runs (74 atoms, 16 k-points): 25 s (bands at 53 k-points) and 32 s (bands at 86 k-points) on 16 vCPUs (Intel Xeon).", "r²SCAN+SOC single point with band energies (74 atoms, 16 k-points, with a search for the band edges over many further k-points): 39 s on 16 vCPUs (Intel Xeon).", "Together these used 81 vCPU-minutes.", "Of these, the runs added for a study of the band edges with spin–orbit coupling (methods run: r²SCAN, r²SCAN+SOC) used 39 vCPU-minutes.", "A calculation may also rest on runs that weren't added for it."]}}